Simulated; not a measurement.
{"formula": "Cd2PdO4", "space_group": "Pbam", "property": "Bader charges", "method": {"name": "r²SCAN, with Bader's analysis of the density", "program": "our DFT code", "known_error": "In our tests on over 100 crystals, our DFT code's and VASP's mean charges of an element differed by 0.01 e in the median, and by about 0.3 e at most, in perchlorates, where our DFT code's match a calculation with all the electrons."}, "notes": ["Sites are numbered by element in the order of the structure's list, and are given only where an element's atoms differ by 0.05 e or more.", "A Bader charge is not an oxidation state: in a salt it's usually smaller, and in an alloy it also counts how the atoms share the space.", "Our own script averages the atoms' charges, and gives any maximum of the density on a bond between two like atoms of a non-metal or metalloid to those atoms.", "The remaining notes are on the crystal's structure and ground state.", "The gap of an oxide of Zn, Cd, In or tetravalent Sn in r²SCAN is often half the real one."], "values": {"mean_charges_e": {"Cd": 1.3, "Pd": 1.48, "O": -1.02}, "charges_of_unlike_sites_e": {"O1": -0.96, "O2": -1.08}, "mean_basin_volumes_Å3": {"Cd": 14.0, "Pd": 11.2, "O": 11.3}}, "structure": {"cell": {"a": 5.56, "b": 9.743, "c": 3.12}, "sites": [["Cd", "4g", 0.0624, 0.3224, 0], ["Pd", "2b", 0, 0, 0.5], ["O", "4g", 0.224, 0.039, 0], ["O", "4h", 0.1345, 0.8093, 0.5]], "relaxed_in": "r²SCAN", "starting_structure": "a calculated one, made by putting other elements into a structure from the Materials Project or the Crystallography Open Database and relaxing it with the learned potential PET-OMat"}, "ground_state": {"method": "r²SCAN", "program": "our DFT code", "energy_above_hull_meV_per_atom": 0, "magnetic_order": "none"}, "run_times": {"this_property": ["Our DFT code, r²SCAN single point with Bader charges (14 atoms, 240 k-points): 39 s on 4 vCPUs (Intel Xeon)."]}}